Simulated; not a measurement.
{"material": "amorphous Sn₇₂Hf₂₈ oxide", "family": "amorphous oxide semiconductors", "design": {"base": "Sn", "second": "Hf", "second_percent": 28, "third": null, "third_percent": 0, "fourth": null, "fourth_percent": 0}, "nominal_atomic_percent": {"Hf": 9.33, "O": 66.67, "Sn": 24.0}, "method": "One cell of this glass, which learned potentials quenched from the melt and DFT then relaxed. One cell's values scatter about the glass's. Springs kept the hot anions from pairing. So fast a quench leaves more disorder than a real glass has, and the composition may really crystallise or unmix. VASP then calculated the cells in r²SCAN+rVV10 at one k-point, without spin. A cell counts as relaxed if no force is over 0.15 eV/Å. A learned potential proposes how the ions follow a strain or a field, and directions in which it slides are pinned. That can leave one cell's modulus a fifth too high. The moduli are Voigt's averages, an upper bound. Neighbours are counted within 1.32 times the cation's usual distance to its three nearest anions, and their means are over the cations. The mean bond length averages each kind of bond's median. The formation energy is from the elements' crystals and molecules, whose runs had their own cutoff and k-meshes, with no correction. The electrons' responses are plain r²SCAN's. ε∞ is from our DFT code, by perturbation theory on a 3×3×3 mesh, with the cells as VASP had relaxed them. The ions' part of κ is VASP's, with Born charges from a finite field at one k-point. The spectrum is VASP's, of independent electrons on a 3×3×3 mesh, with the empty bands raised by HSE06's shift. Tauc's line is fitted where α is 30,000 to 200,000 per cm, and no gap is given where it ends well below the cells' lowest transitions. The index is at 633 nm, from our DFT code's ε∞, with that spectrum's dispersion.", "check_against_measurements": {"summary": "Against measurements on dense films and bulk glasses of oxides and oxynitrides, this method's mean error, and its root-mean-square error in a change, were: density 1% low and 5% (45 cases); Young's modulus 18% low and 21% (29 cases); index 1% high and 3% (34 cases); dielectric constant κ 3% low and 37% (76 cases); Tauc gap 13% low and 23% (31 cases, and 1 with no value). Over amorphous materials of all sorts, they were 1% high and 2% for 50 bond lengths, and 1% high and 13% for 53 coordination numbers. No formation energy or thermal conductivity was compared. Those cases had ε∞ from VASP's finite field at one k-point, so the index and κ with our DFT code's ε∞ haven't been compared with measurements.", "properties": {"density": {"bar": "met", "least_change_taken_as_resolved": "12%"}, "Young's modulus": {"bar": "missed, with an error in a change of 21% (23% among films), against a bar of 11% and 64% for predicting no change", "least_change_taken_as_resolved": "26%"}, "refractive index": {"bar": "missed, with an error in a change of 4.1% among films, against a bar of 3.5% and 19% for predicting no change", "least_change_taken_as_resolved": "7%"}, "dielectric constant κ": {"bar": "missed, with an error in a change of 37% (45% among films), against a bar of 15% and 90% for predicting no change", "least_change_taken_as_resolved": "57%"}, "mean bond length": {"bar": "missed, with an error in a change of 2.7% among films, against a bar of 2% and 22% for predicting no change", "least_change_taken_as_resolved": "4%"}, "mean coordination number": {"bar": "missed, with an error in a change of 13% (15% among films), against a bar of 10% and 69% for predicting no change", "least_change_taken_as_resolved": "17%"}}}, "atoms_in_the_cell": {"Hf": 9, "O": 66, "Sn": 24}, "density_g_per_cm3": 7.216, "youngs_modulus_gpa": 116.788, "mean_coordination": 5.97, "mean_bond_length_angstrom": 2.075, "formation_energy_ev_per_atom": -2.258, "static_dielectric_constant": 16.796, "refractive_index": 2.099, "bulk_modulus_gpa": 85.767, "shear_modulus_gpa": 45.869, "electronic_dielectric_constant": 4.241, "hse06_gap_between_levels_at_gamma_ev": 3.037, "failures": [], "structure_from_the_learned_potential": {"cubic_cell_side_angstrom": 10.884, "positions_angstrom": {"Hf": [[2.218, 3.814, 0.32], [6.904, 5.533, 8.358], [7.099, 8.835, 6.008], [0.923, 9.425, 6.151], [6.977, 0.325, 8.666], [6.471, 10.456, 2.837], [9.563, 8.011, 8.572], [3.993, 0.354, 7.313], [1.033, 5.521, 8.624]], "O": [[8.693, 10.008, 9.004], [5.157, 6.987, 8.042], [1.235, 3.487, 2.148], [8.956, 8.337, 6.596], [0.561, 4.87, 10.614], [10.491, 10.615, 5.376], [10.319, 6.254, 2.125], [5.797, 4.627, 9.88], [2.982, 2.079, 8.089], [9.158, 8.255, 0.219], [4.509, 9.648, 2.754], [7.971, 4.174, 7.254], [5.392, 4.212, 7.484], [5.57, 1.299, 3.468], [3.952, 3.325, 3.261], [3.698, 5.07, 1.234], [7.288, 6.445, 6.408], [7.472, 9.953, 4.48], [1.211, 2.154, 10.692], [1.357, 8.289, 1.548], [6.263, 0.729, 0.977], [2.76, 4.44, 9.352], [5.526, 7.178, 0.004], [6.159, 10.178, 7.118], [0.135, 7.145, 9.712], [6.1, 9.59, 9.806], [1.884, 9.39, 3.951], [7.817, 6.063, 1.042], [0.262, 7.537, 5.188], [2.682, 7.196, 9.246], [0.211, 9.314, 8.041], [10.409, 1.38, 8.111], [1.909, 0.247, 6.775], [1.075, 10.227, 10.47], [1.614, 5.402, 3.828], [3.113, 7.275, 3.306], [10.202, 6.306, 7.584], [4.428, 5.533, 5.204], [9.4, 3.293, 1.212], [5.567, 5.897, 2.819], [0.163, 3.737, 7.863], [9.652, 0.826, 0.33], [7.689, 7.292, 9.017], [3.977, 10.669, 5.277], [7.125, 8.722, 1.896], [10.37, 2.036, 3.448], [3.343, 9.167, 0.237], [1.812, 2.59, 5.227], [8.308, 0.601, 2.533], [10.055, 8.842, 3.129], [6.827, 3.964, 4.615], [2.088, 5.465, 6.964], [3.155, 1.058, 2.37], [7.891, 1.955, 9.703], [5.295, 1.413, 8.672], [0.676, 0.112, 2.217], [6.465, 3.377, 1.387], [7.738, 1.631, 7.166], [8.181, 6.877, 4.09], [3.952, 2.631, 0.03], [3.682, 9.697, 8.392], [4.782, 2.017, 6.055], [5.566, 7.915, 5.039], [9.956, 4.617, 5.043], [8.729, 4.701, 9.583], [2.855, 8.21, 6.15]], "Sn": [[0.154, 1.891, 1.442], [9.108, 3.007, 8.38], [8.799, 7.611, 2.259], [3.73, 1.633, 4.381], [9.49, 6.436, 5.703], [4.886, 2.121, 1.712], [9.96, 10.833, 3.525], [3.593, 5.322, 3.286], [4.408, 3.255, 9.005], [10.425, 0.01, 9.539], [9.608, 5.157, 0.482], [0.501, 3.717, 4.052], [7.938, 1.914, 0.881], [2.517, 10.028, 1.957], [7.22, 8.287, 10.779], [6.535, 2.971, 6.251], [4.437, 8.322, 9.549], [1.558, 8.335, 10.446], [5.8, 5.314, 0.897], [3.827, 8.801, 4.455], [3.684, 6.503, 6.804], [0.999, 7.408, 3.314], [1.24, 2.133, 7.17], [6.414, 5.903, 4.635]]}}, "structure_relaxed_by_dft": {"cubic_cell_side_angstrom": 10.824, "positions_angstrom": {"Hf": [[2.178, 3.675, 0.307], [6.874, 5.541, 8.299], [7.129, 8.797, 5.949], [0.965, 9.349, 6.16], [7.002, 0.32, 8.605], [6.408, 10.389, 2.842], [9.543, 8.042, 8.616], [4.014, 0.347, 7.252], [1.033, 5.491, 8.594]], "O": [[8.75, 10.038, 8.967], [5.141, 6.947, 7.981], [1.208, 3.439, 2.141], [8.96, 8.338, 6.622], [0.558, 4.756, 10.528], [10.452, 10.551, 5.437], [10.273, 6.206, 2.102], [5.777, 4.581, 9.8], [2.971, 2.044, 8.058], [9.107, 8.301, 0.216], [4.445, 9.626, 2.691], [7.915, 4.184, 7.175], [5.339, 4.237, 7.398], [5.513, 1.294, 3.462], [3.917, 3.303, 3.241], [3.645, 4.984, 1.192], [7.252, 6.476, 6.366], [7.614, 9.948, 4.432], [1.045, 2.035, 10.617], [1.311, 8.229, 1.529], [6.2, 0.679, 0.976], [2.751, 4.389, 9.316], [5.484, 7.124, 10.794], [6.166, 10.131, 7.045], [0.091, 7.046, 9.784], [6.09, 9.548, 9.712], [1.872, 9.328, 3.955], [7.774, 6.06, 1.003], [0.289, 7.491, 5.202], [2.617, 7.116, 9.09], [0.36, 9.228, 8.118], [10.376, 1.356, 8.04], [1.952, 0.258, 6.682], [1.131, 10.177, 10.556], [1.591, 5.378, 3.809], [3.098, 7.234, 3.23], [10.171, 6.314, 7.599], [4.423, 5.565, 5.137], [9.312, 3.291, 1.209], [5.532, 5.875, 2.762], [0.154, 3.721, 7.79], [9.531, 0.769, 0.407], [7.667, 7.275, 8.983], [4.008, 10.589, 5.229], [7.073, 8.67, 1.906], [10.22, 2.064, 3.535], [3.341, 9.009, 0.224], [1.804, 2.574, 5.173], [8.195, 0.668, 2.554], [10.004, 8.79, 3.159], [6.809, 3.973, 4.541], [2.067, 5.317, 6.897], [3.071, 1.061, 2.336], [7.867, 1.964, 9.637], [5.312, 1.416, 8.595], [0.595, 0.122, 2.341], [6.393, 3.346, 1.358], [7.729, 1.641, 7.076], [8.174, 6.863, 4.071], [3.899, 2.523, 10.819], [3.638, 9.639, 8.33], [4.734, 2.035, 6.004], [5.64, 7.963, 4.861], [9.891, 4.6, 5.073], [8.678, 4.683, 9.504], [2.886, 8.115, 6.106]], "Sn": [[0.06, 1.863, 1.53], [9.059, 3.004, 8.29], [8.776, 7.586, 2.233], [3.658, 1.61, 4.351], [9.454, 6.417, 5.723], [4.826, 2.086, 1.699], [9.767, 10.766, 3.637], [3.561, 5.288, 3.24], [4.397, 3.235, 8.933], [10.486, 0.143, 9.595], [9.565, 5.14, 0.452], [0.468, 3.715, 4.044], [7.855, 1.909, 0.876], [2.412, 9.982, 1.915], [7.162, 8.247, 10.738], [6.492, 2.977, 6.172], [4.413, 8.269, 9.462], [1.549, 8.273, 10.354], [5.753, 5.279, 0.866], [3.818, 8.73, 4.396], [3.644, 6.386, 6.795], [0.987, 7.382, 3.311], [1.248, 2.128, 7.108], [6.399, 5.91, 4.567]]}}, "run_times": ["r²SCAN response to a field in our DFT code, 4 runs (99 to 102 atoms): 30 to 35 s each on one H100."]}